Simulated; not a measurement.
{"formula": "KGdO2", "space_group": "R-3m", "property": "altermagnetism and spin splitting", "method": {"name": "r²SCAN", "program": "dft", "known_error": "Its classing of a given order agreed with a second analysis for all 137 antiferromagnets in our tests, so it is as sure as the calculated order and structure."}, "notes": ["These values belong to the calculated collinear order, which may well not be the real one, and another order would have others.", "The remaining notes are on the crystal's structure and ground state.", "The gap in r²SCAN is typically 20 to 30% too narrow, by our tests.", "r²SCAN can choose the wrong magnetic order, or give one to a crystal that really has none."], "values": {"is_altermagnet": false, "largest_spin_moment_within_a_sphere_μB": 6.86}, "structure": {"cell": {"a": 3.517, "c": 18.623}, "sites": [["K", "3a", 0, 0, 0], ["Gd", "3b", 0, 0, 0.5], ["O", "6c", 0, 0, 0.2296]], "relaxed_in": "r²SCAN", "starting_structure": "a calculated one from the Materials Project"}, "ground_state": {"method": "r²SCAN", "program": "dft", "energy_above_hull_meV_per_atom": 0, "magnetic_order": "antiferromagnetic"}, "notes_on_the_results": {"notes": ["In the calculated order, spins are opposed in 2/3 of the Gd–Gd pairs at 3.52 Å. The real crystal's pattern can be another.", "It isn't an altermagnet, since a translation takes one spin's atoms to the other's, which makes the two spins' bands the same at every k-point. None of the orders that were searched is one."]}}